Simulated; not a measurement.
{"formula": "BaPt2SnSb", "space_group": "P2_1/m", "property": "orbital make-up of the electronic states", "method": {"name": "r²SCAN, with Löwdin's projections of the states", "program": "our DFT code", "known_error": "In our tests on 61 crystals, our DFT code and VASP agreed within 0.05 eV on a centre and 1 point on a share nine times in ten, but another choice of orbitals often changes a share by 10 to 60% of itself, and typically moves a centre by 0.1 eV, or by 0.3 for an early metal's d and 0.7 for a metal's p."}, "notes": ["Our DFT code projects the states on free atoms' orbitals, made orthogonal by Löwdin's method, and our own script averages over energy, so counts and shares are approximate.", "A shell's centre is the mean energy of the middle 80% of its filled states, over all its element's atoms, and its marks are the means around their 10% and 90% points. Its count includes its share of the bonds, so a formally empty shell has one too.", "Energies are from the Fermi level, and states are counted down to −12 eV, or −17 for Ba 5p, Sn 5s, Sn 5p, Sb 5s and Sb 5p. A shell may have gaps between its marks, so its centre is a mean and needn't be a level. Weight in a distant band can pull a mark far out, and the centre too.", "Densities of states are of both spins, and are converged to about 5%, except beside narrow peaks and in dips. Those at the Fermi level are averaged over about 0.1 eV, so beside a steep edge they take in its tail.", "The rest of the states lies in shells that aren't named, such as most elements' outer s, or in no orbital, as between the atoms. Most metals' empty p shells aren't projected on, so their neighbours' counts and shares take in part of that weight.", "The empty d shell of Ba is projected on for the shares, and not for the counts.", "The d shell of Ba is wide enough to take in part of the neighbours' states, so its weight at the Fermi level can be too high.", "These states are calculated without spin–orbit coupling, which would split Ba 5p, Pt 5d, Sb 5p and Sn 5p."], "structure": {"cell": {"a": 4.775, "b": 4.713, "c": 10.746, "beta": 91.37}, "sites": [["Ba", "2e", 0.2416, 0.25, 0.2453], ["Pt", "2e", 0.2582, 0.25, 0.6248], ["Pt", "2e", 0.806, 0.25, 0.0028], ["Sn", "2e", 0.752, 0.25, 0.5003], ["Sb", "2e", 0.2891, 0.25, 0.8793]], "relaxed_in": "r²SCAN", "starting_structure": "a calculated one from the Open Quantum Materials Database"}, "values": {"filled_shells": {"Ba 5p": {"electrons_per_atom": 6.0, "centre_eV": -13.4, "lower_mark_eV": -13.6, "upper_mark_eV": -12.3}, "Pt 5d": {"electrons_per_atom": 9.2, "centre_eV": -3.34, "lower_mark_eV": -4.9, "upper_mark_eV": -1.7}, "Sn 5s": {"electrons_per_atom": 1.5, "centre_eV": -7.55, "lower_mark_eV": -9.6, "upper_mark_eV": -2.1}, "Sn 5p": {"electrons_per_atom": 2.9, "centre_eV": -3.14, "lower_mark_eV": -7.2, "upper_mark_eV": -0.5}, "Sb 5s": {"electrons_per_atom": 1.7, "centre_eV": -9.87, "lower_mark_eV": -11.2, "upper_mark_eV": -3.7}, "Sb 5p": {"electrons_per_atom": 3.6, "centre_eV": -3.67, "lower_mark_eV": -5.9, "upper_mark_eV": -0.6}}, "states_at_the_fermi_level_per_eV_per_atom": 0.45, "mean_states_per_eV_per_atom_in_ranges_from_the_fermi_level": {"−1.5 to 0 eV": 0.55, "−0.3 to 0 eV": 0.43, "0 to 0.3 eV": 0.45, "0 to 1.5 eV": 0.36}, "shares_at_the_fermi_level_percent": {"Pt 5d": 27, "Sb 5p": 23, "Ba 5d": 20, "Sn 5p": 17, "Sn 5s": 2, "Sb 5s": 2, "the rest": 9}, "states_at_the_fermi_level_per_eV_per_atom_of_its_element": {"Ba 5d": 0.45, "Pt 5d": 0.31, "Sn 5s": 0.049, "Sn 5p": 0.39, "Sb 5s": 0.039, "Sb 5p": 0.52}}, "ground_state": {"method": "r²SCAN", "program": "our DFT code", "energy_above_hull_meV_per_atom": 3, "magnetic_order": "none"}, "notes_on_the_results": {"notes": ["Within 1.5 eV of the Fermi level the density of states, per eV and atom and averaged over about 0.1 eV, is highest (0.67) at −0.60 eV. Within 1.5 eV of the Fermi level it is lowest (0.19) at +1.45 eV."]}, "run_times": {"this_property": ["Our DFT code, r²SCAN single point with density of states, 2 runs (10 atoms, 256 k-points, 1,176-point k-mesh for the density of states): 49 s each on 16 vCPUs (AMD EPYC).", "Of these, the runs added for the analysis of the shells (methods run: r²SCAN) used 13 vCPU-minutes.", "Of these, the runs added for the analysis of the Fermi level (methods run: r²SCAN) used 13 vCPU-minutes.", "A calculation may also rest on runs that weren't added for it."]}}